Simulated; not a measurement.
{"formula": "Rb2CoI4", "space_group": "P2_1/m", "property": "shifts of the vibrations at Γ with pressure", "method": {"name": "harmonic modes at Γ, from force constants by displacements in r²SCAN+U+rVV10, in cells with 2% less and more volume, with the shape and atoms relaxed, in the same magnetic order", "program": "The DFT code, with our own scripts for the modes and their slopes", "known_error": "We haven't tested a magnet's slopes against measurement, but in 14 insulators without moments, half of 62 measured slopes, all under 10 cm⁻¹ per GPa, were met within 0.4."}, "notes": ["A Grüneisen parameter is −d ln ν/d ln V, and a slope is that times the frequency over the bulk modulus, both at zero pressure and 0 K.", "Under 50 cm⁻¹ neither a Grüneisen parameter nor a slope counts as a value, since a small error in the forces can change them much.", "In our tests, two codes' Grüneisen parameters differed by up to 0.15 for lines above 170 cm⁻¹, and mostly by up to 0.4 for those from 90 to 150, and none under 90 was compared. For a line near 90 cm⁻¹ that pressure softens fast, they were −5.9 and −4.4.", "Polar modes are taken at their transverse frequencies.", "The magnetic order lowers the symmetry, and so splits some lines. Their means are given.", "The cell's angles change too, so the axes' changes needn't add up to the volume's.", "Wavevectors q are in the reciprocal axes of the conventional cell.", "The values leave out spin–orbit coupling.", "The remaining notes are on the crystal's structure and ground state.", "In our tests on five chlorides and bromides, the gap in r²SCAN with a U was up to 1.5 eV too narrow.", "With spin–orbit coupling a gap in r²SCAN+U+rVV10 is usually too narrow, so it needn't be nearer the real one than the gap without.", "r²SCAN+U+rVV10 can choose the wrong magnetic order, or give one to a crystal that really has none."], "caution": "Some of these results are doubtful; see the notes after them.", "structure": {"cell": {"a": 7.582, "b": 8.03, "c": 10.288, "beta": 109.76}, "sites": [["Rb", "2e", 0.1972, 0.25, 0.0377], ["Rb", "2e", 0.2972, 0.25, 0.5866], ["Co", "2e", 0.8014, 0.25, 0.2146], ["I", "2e", 0.5804, 0.25, 0.3607], ["I", "2e", 0.631, 0.25, 0.9459], ["I", "4f", 0.0242, 0.5056, 0.2792]], "relaxed_in": "r²SCAN+U+rVV10 (U = 2.3 eV on Co)", "starting_structure": "a measured one from the Crystallography Open Database"}, "values": {"highest_mode_slope_cm-1_per_GPa": 11.5, "highest_mode_gruneisen_parameter": 0.61, "least_gruneisen_parameter_of_modes_from_50_cm-1": 0.0, "modes": [{"frequency_cm-1": 6, "symmetry": "Au", "allowed_in": "infrared", "gruneisen_parameter": null, "slope_cm-1_per_GPa": null, "kinetic_energy_and_motion": "I 69%, Rb 30%; turns CoI₄ groups"}, {"frequency_cm-1": 15, "symmetry": "Bg", "allowed_in": "Raman", "gruneisen_parameter": null, "slope_cm-1_per_GPa": null, "kinetic_energy_and_motion": "I 71%, Rb 29%; turns CoI₄ groups"}, {"frequency_cm-1": 25, "symmetry": "Ag", "allowed_in": "Raman", "gruneisen_parameter": null, "slope_cm-1_per_GPa": null, "kinetic_energy_and_motion": "I 66%, Rb 27%"}, {"frequency_cm-1": 27, "symmetry": "Bg", "allowed_in": "Raman", "gruneisen_parameter": null, "slope_cm-1_per_GPa": null, "kinetic_energy_and_motion": "I 91%; shifts CoI₄ groups"}, {"frequency_cm-1": 29, "symmetry": "Au", "allowed_in": "infrared", "gruneisen_parameter": null, "slope_cm-1_per_GPa": null, "kinetic_energy_and_motion": "I 99%; turns CoI₄ groups"}, {"frequency_cm-1": 33, "symmetry": "Ag", "allowed_in": "Raman", "gruneisen_parameter": null, "slope_cm-1_per_GPa": null, "kinetic_energy_and_motion": "I 75%, Rb 15%; shifts CoI₄ groups"}, {"frequency_cm-1": 37, "symmetry": "Bg", "allowed_in": "Raman", "gruneisen_parameter": null, "slope_cm-1_per_GPa": null, "kinetic_energy_and_motion": "I 63%, Rb 35%"}, {"frequency_cm-1": 41, "symmetry": "Au", "allowed_in": "infrared", "gruneisen_parameter": null, "slope_cm-1_per_GPa": null, "kinetic_energy_and_motion": "Rb 96%"}, {"frequency_cm-1": 41, "symmetry": "Ag", "allowed_in": "Raman", "gruneisen_parameter": null, "slope_cm-1_per_GPa": null, "kinetic_energy_and_motion": "I 77%, Rb 15%"}, {"frequency_cm-1": 43, "symmetry": "Bg", "allowed_in": "Raman", "gruneisen_parameter": null, "slope_cm-1_per_GPa": null, "kinetic_energy_and_motion": "I 77%, Rb 18%; turns CoI₄ groups"}, {"frequency_cm-1": 44, "symmetry": "Bu", "allowed_in": "infrared", "gruneisen_parameter": null, "slope_cm-1_per_GPa": null, "kinetic_energy_and_motion": "I 70%, Rb 29%"}, {"frequency_cm-1": 49, "symmetry": "Bu", "allowed_in": "infrared", "gruneisen_parameter": null, "slope_cm-1_per_GPa": null, "kinetic_energy_and_motion": "I 65%, Rb 34%"}, {"frequency_cm-1": 49, "symmetry": "Ag", "allowed_in": "Raman", "gruneisen_parameter": null, "slope_cm-1_per_GPa": null, "kinetic_energy_and_motion": "I 81%, Rb 18%; bends CoI₄ groups"}, {"frequency_cm-1": 51, "symmetry": "Au", "allowed_in": "infrared", "gruneisen_parameter": 0.8, "slope_cm-1_per_GPa": 3.8, "kinetic_energy_and_motion": "I 95%; bends CoI₄ groups"}, {"frequency_cm-1": 51, "symmetry": "Bg", "allowed_in": "Raman", "gruneisen_parameter": 1.4, "slope_cm-1_per_GPa": 6.4, "kinetic_energy_and_motion": "Rb 79%, I 21%"}, {"frequency_cm-1": 55, "symmetry": "Ag", "allowed_in": "Raman", "gruneisen_parameter": 0.9, "slope_cm-1_per_GPa": 4.3, "kinetic_energy_and_motion": "Rb 65%, I 29%"}, {"frequency_cm-1": 57, "symmetry": "Au", "allowed_in": "infrared", "gruneisen_parameter": 0.5, "slope_cm-1_per_GPa": 2.6, "kinetic_energy_and_motion": "I 67%, Rb 20%; bends CoI₄ groups"}, {"frequency_cm-1": 59, "symmetry": "Bg", "allowed_in": "Raman", "gruneisen_parameter": 0.0, "slope_cm-1_per_GPa": -0.1, "kinetic_energy_and_motion": "I 86%; bends CoI₄ groups"}, {"frequency_cm-1": 63, "symmetry": "Bu", "allowed_in": "infrared", "gruneisen_parameter": 1.6, "slope_cm-1_per_GPa": 9.2, "kinetic_energy_and_motion": "Rb 54%, I 39%"}, {"frequency_cm-1": 65, "symmetry": "Au", "allowed_in": "infrared", "gruneisen_parameter": 1.3, "slope_cm-1_per_GPa": 7.3, "kinetic_energy_and_motion": "I 74%, Rb 24%"}, {"frequency_cm-1": 65, "symmetry": "Bu", "allowed_in": "infrared", "gruneisen_parameter": 0.7, "slope_cm-1_per_GPa": 3.8, "kinetic_energy_and_motion": "I 65%, Rb 22%; bends CoI₄ groups"}, {"frequency_cm-1": 68, "symmetry": "Bg", "allowed_in": "Raman", "gruneisen_parameter": 1.6, "slope_cm-1_per_GPa": 9.3, "kinetic_energy_and_motion": "I 66%, Rb 34%"}, {"frequency_cm-1": 68, "symmetry": "Ag", "allowed_in": "Raman", "gruneisen_parameter": 2.2, "slope_cm-1_per_GPa": 12.9, "kinetic_energy_and_motion": "Rb 69%, I 29%"}, {"frequency_cm-1": 70, "symmetry": "Ag", "allowed_in": "Raman", "gruneisen_parameter": 2.2, "slope_cm-1_per_GPa": 13.8, "kinetic_energy_and_motion": "Rb 79%, I 20%"}, {"frequency_cm-1": 72, "symmetry": "Bu", "allowed_in": "infrared", "gruneisen_parameter": 2.1, "slope_cm-1_per_GPa": 13.0, "kinetic_energy_and_motion": "Rb 53%, I 47%"}, {"frequency_cm-1": 76, "symmetry": "Ag", "allowed_in": "Raman", "gruneisen_parameter": 0.9, "slope_cm-1_per_GPa": 6.1, "kinetic_energy_and_motion": "I 85%; bends CoI₄ groups"}, {"frequency_cm-1": 77, "symmetry": "Bu", "allowed_in": "infrared", "gruneisen_parameter": 2.0, "slope_cm-1_per_GPa": 13.6, "kinetic_energy_and_motion": "Rb 75%, I 23%"}, {"frequency_cm-1": 82, "symmetry": "Ag", "allowed_in": "Raman", "gruneisen_parameter": 1.6, "slope_cm-1_per_GPa": 11.3, "kinetic_energy_and_motion": "Rb 53%, I 43%"}, {"frequency_cm-1": 83, "symmetry": "Bu", "allowed_in": "infrared", "gruneisen_parameter": 1.3, "slope_cm-1_per_GPa": 9.7, "kinetic_energy_and_motion": "I 69%, Rb 23%; bends CoI₄ groups"}, {"frequency_cm-1": 93, "symmetry": "Bu", "allowed_in": "infrared", "gruneisen_parameter": 1.3, "slope_cm-1_per_GPa": 10.7, "kinetic_energy_and_motion": "Rb 62%, I 38%"}, {"frequency_cm-1": 93, "symmetry": "Ag", "allowed_in": "Raman", "gruneisen_parameter": 1.5, "slope_cm-1_per_GPa": 12.3, "kinetic_energy_and_motion": "I 49%, Rb 49%"}, {"frequency_cm-1": 129, "symmetry": "Ag", "allowed_in": "Raman", "gruneisen_parameter": 0.7, "slope_cm-1_per_GPa": 7.8, "kinetic_energy_and_motion": "I 98%; stretches Co–I symmetrically"}, {"frequency_cm-1": 129, "symmetry": "Bu", "allowed_in": "infrared", "gruneisen_parameter": 0.7, "slope_cm-1_per_GPa": 7.4, "kinetic_energy_and_motion": "I 98%; stretches Co–I symmetrically"}, {"frequency_cm-1": 200, "symmetry": "Ag", "allowed_in": "Raman", "gruneisen_parameter": 0.3, "slope_cm-1_per_GPa": 5.3, "kinetic_energy_and_motion": "Co 75%, I 25%; stretches Co–I antisymmetrically"}, {"frequency_cm-1": 202, "symmetry": "Au", "allowed_in": "infrared", "gruneisen_parameter": 0.51, "slope_cm-1_per_GPa": 9.2, "kinetic_energy_and_motion": "Co 75%, I 25%; stretches Co–I antisymmetrically"}, {"frequency_cm-1": 202, "symmetry": "Bu", "allowed_in": "infrared", "gruneisen_parameter": 0.31, "slope_cm-1_per_GPa": 5.5, "kinetic_energy_and_motion": "Co 75%, I 25%; stretches Co–I antisymmetrically"}, {"frequency_cm-1": 203, "symmetry": "Bg", "allowed_in": "Raman", "gruneisen_parameter": 0.5, "slope_cm-1_per_GPa": 8.9, "kinetic_energy_and_motion": "Co 75%, I 25%; stretches Co–I antisymmetrically"}, {"frequency_cm-1": 210, "symmetry": "Ag", "allowed_in": "Raman", "gruneisen_parameter": 0.58, "slope_cm-1_per_GPa": 10.8, "kinetic_energy_and_motion": "Co 76%, I 23%; stretches Co–I antisymmetrically"}, {"frequency_cm-1": 212, "symmetry": "Bu", "allowed_in": "infrared", "gruneisen_parameter": 0.61, "slope_cm-1_per_GPa": 11.5, "kinetic_energy_and_motion": "Co 76%, I 24%; stretches Co–I antisymmetrically"}], "bulk_modulus_GPa": 11, "percent_change_of_axes_for_1_percent_of_volume": {"a": 0.49, "b": 0.36, "c": 0.11}}, "ground_state": {"method": "r²SCAN+U+rVV10", "program": "dft", "energy_above_hull_meV_per_atom": 0, "magnetic_order": "antiferromagnetic"}, "notes_on_the_results": {"notes": ["The line at 6 cm⁻¹ would turn imaginary within the range of volume, so its slope holds only close to the relaxed crystal.", "The lowest frequency is too near zero to tell whether the crystal would distort, since for such a vibration a real one under 20 cm⁻¹ can't be told from an imaginary one.", "Its harmonic spectrum, by frozen waves, leaves it unsettled whether any mode is imaginary. The lowest came out at 4i cm⁻¹ at q = (1/3, 0, −1/6).", "The remaining notes are on the crystal's structure and ground state.", "The ground state's band edges weren't searched for again with spin–orbit coupling, so its gap with that may be too wide."]}, "run_times": {"this_property": ["r²SCAN+U+rVV10 relaxation in a fixed cell, 11 runs (28 atoms, 40 k-points, spin-polarised): from 76 s (1 step) to 3.4 min (4 steps) on 16 vCPUs (AMD EPYC), summing to 27 min.", "r²SCAN+U+rVV10 finite-difference Γ-point phonons with their ground state, 3 runs (28 atoms, 18 k-points, spin-polarised): 31 to 61 min each on 16 vCPUs (Intel Xeon), summing to 2.6 h.", "Together these used 48 vCPU-hours."]}}